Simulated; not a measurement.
{"formula": "NiAuZn2", "space_group": "I4/mmm", "property": "Mössbauer parameters", "of": {"nucleus": "197Au"}, "method": {"name": "r²SCAN", "program": "dft", "known_error": "Those of linear gold(I) were 11 to 38% too small, and those of square-planar gold(III) up to 1.9 mm/s off, most of all where the measured one is near zero."}, "notes": ["Spin–orbit coupling is left out, which can move the gradients at and beside Au. In our tests it moved some heavy elements' by next to nothing, and Bi's in Bi₂Se₃ by over half.", "The line was fitted to shifts from −1.47 to +2.45 mm/s, so one outside that range may be further off."], "structure": {"cell": {"a": 3.832, "c": 7.389}, "sites": [["Ni", "2a", 0, 0, 0], ["Au", "2b", 0, 0, 0.5], ["Zn", "4d", 0, 0.5, 0.25]], "relaxed_in": "r²SCAN", "starting_structure": "a calculated one from the Alexandria database"}, "values": {"sites": {"Au": {"isomer_shift_mm_per_s": null, "quadrupole_splitting_mm_per_s": 1.19, "Vzz_1e21_V_per_m2": 11.2, "asymmetry": 0, "Vzz_axis": "along c"}}}, "ground_state": {"method": "r²SCAN", "program": "dft", "energy_above_hull_meV_per_atom": 36, "magnetic_order": "none"}, "notes_on_the_results": {"notes": ["The parameters are for atoms at rest. Velocities are for the γ ray of 77.3 keV. The splitting has the sign of eQVzz, for the ground level's tabulated quadrupole moment Q of +547 mb (Stone, IAEA, INDC(NDS)-0833, 2021).", "At Au the isomer shift comes out as +2.75 mm/s.", "By Löwdin's projections in the DFT code, Au's d orbitals hold 9.73 electrons, and dxy + dx²−y² − (dxz + dyz)/2 − dz² is −0.01, with z along the axis of Vzz. These counts move charge from anions to cations, so they compare only between sites with like neighbours, and to about 0.03 electron. A positive imbalance makes Vzz more positive, but uneven p orbitals, which aren't counted, often outweigh it.", "The isomer shift is against a source in Pt, from the density at the nucleus by a straight line that is fitted to the measured shifts of 12 sites. It misses those by nearly a fifth of their range, so the shift isn't given as a value."]}, "run_times": {"this_property": ["r²SCAN single point with electric field gradients (4 atoms, 21,296 k-points): 36 s on 4 vCPUs (Intel Xeon).", "r²SCAN single point with electric field gradients on a coarser k-mesh as a check (4 atoms, 7,776 k-points): 46 s on 4 vCPUs (Intel Xeon).", "r²SCAN single point (4 atoms, 3,888 k-points): 20 s on 4 vCPUs (AMD EPYC).", "Together these used 6.8 vCPU-minutes."]}}